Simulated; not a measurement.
{"material": "amorphous SiO₂/largely crystalline HfO₂ with an oxide layer of 50% Nb and 50% Tl", "family": "dipole layers between amorphous silica and largely crystalline hafnia", "design": {"dopant": "Nb", "codopant": "Tl", "share": 50}, "added_cations_1e14_per_cm2": {"Nb": 3.63, "Tl": 3.63}, "method": "Learned potentials made this structure. NEP89 quenched the two films, and PET-MAD relaxed them, and then, with every mass set to 25 u, melted the middle of the stack at 5000 K, held it at 3200 K for 4.5 ps, cooled it to 1400 K in 9 ps and then to 100 K, and relaxed it. r²SCAN at 500 eV (PAW, Γ point, dipole correction) then relaxed it for up to 12 steps, towards 0.12 eV/Å. Atoms tagged 0 stayed where the potentials put them, and those tagged 2 moved as one body. The undoped stacks' and crystalline oxides' values were calculated beforehand in the DFT code, with the same PAW files. A threshold shift is the vacuum step of a blank, which is the same stack with a layer of HfO₂, less this stack's.", "check_against_measurements": "This method missed its check: for six elements, differences between mean shifts were 0.32 V off, where 0.25 was allowed and predicting no change gives 0.44. That supports a large change's direction, and not its size. The other quantities are unchecked. No measured shift was compared for Nb. No measured shift was compared for Tl.", "limits": "There is no silicon channel, gate metal or fixed charge, and the layer was put at the interface by hand. The potentials have no explicit long-range electrostatics. PET-MAD's energies favour large dipoles more than r²SCAN's do, so it probably exaggerates differences between layers. The slab's free faces can set its gap. The melt's height is fixed by an assumed volume for each oxide, which the added thickness mostly repeats.", "note": "This is one small glass. Its step scatters from glass to glass by 0.6 to 1.2 V, depending on the layer, so only the mean of many is a prediction. A state's shares are as the DFT code divides it among the atoms, and another division would give other shares.", "zero_of_the_shifts": "The blank only adds HfO₂ to HfO₂, which should shift nothing, yet its vacuum step lies 0.26 ± 0.05 V from that of the stack with no layer, for an unknown cause. So the zero of these shifts is unsure by about that much, and those from the blank were mostly more negative than the measured ones.", "threshold_shift_of_all_cells_V": {"mean": -0.577, "standard_error": 0.077, "cells": 125, "mean_from_the_stack_with_no_layer": -0.313}, "r2SCAN": {"vacuum_step_hafnia_less_silica_eV": -1.617, "slab_gap_eV": 3.017, "highest_filled_state_shares": {"O": 0.65, "Si": 0.03, "Hf": 0.01, "Nb": 0.0, "Tl": 0.3}, "lowest_empty_state_shares": {"O": 0.34, "Si": 0.01, "Hf": 0.05, "Nb": 0.6, "Tl": 0.0}, "threshold_shift_V": -0.382, "largest_force_left_eV_per_angstrom": 0.079, "dopants": {"Nb": {"effective_coordination_number": 4.77, "oxygen_bond_angstrom": 1.923, "share_of_its_oxygens_on_Si": 0.16, "share_of_its_oxygens_on_Hf": 0.74}, "Tl": {"effective_coordination_number": 3.47, "oxygen_bond_angstrom": 2.69, "share_of_its_oxygens_on_Si": 0.53, "share_of_its_oxygens_on_Hf": 0.41}}, "Si_O_Si_bridges": 45, "oxygens_on_one_Si": 6, "O_O_bonds": 0}, "HSE06_on_that_structure": {"vacuum_step_hafnia_less_silica_eV": -1.729, "slab_gap_eV": 3.818}, "structure_from_the_learned_potentials": {"cell_angstrom": [10.5, 10.5, 29.0], "elements": "O O O O Si O O Si O O O Si O O Si O O Si O O O O O O O O O O Si O Si O Si O O Si O Si O O O O Si O Si O O Si O O Si Si Si O O Si O O O O O Si Si O Si Si O Si Si Si O O O O O O O O O O O Hf Hf O Hf Hf O O O O O O O O O O O O O Hf O Hf O Hf O O O Hf O O O O Hf O O O O O Hf O Hf O Hf Hf Hf Hf Hf Hf Hf Hf O O O Hf Hf O O Hf O O O Hf O Hf Nb Nb O O O Nb O O O Tl Tl Tl O Nb O O Tl O O O", "tags": "10111101010011110011001101001001100010001001010101010111000000010100100111211111222121211122212122222212121112221111221211211111212212222222111211111111111111111111", "positions_angstrom": [[1.351, 1.756, 9.845], [8.316, 8.392, 5.232], [4.82, 2.21, 9.509], [7.228, 1.968, 13.7], [1.358, 1.836, 11.488], [8.353, 3.863, 11.731], [6.318, 6.711, 5.053], [3.571, 3.615, 12.892], [1.421, 1.264, 5.307], [6.305, 0.056, 10.082], [6.534, 1.057, 5.732], [5.37, 5.598, 5.745], [3.82, 10.04, 9.882], [4.168, 4.929, 9.299], [9.142, 9.762, 13.252], [10.374, 2.342, 11.842], [9.181, 1.003, 5.373], [1.27, 0.757, 8.604], [9.499, 0.64, 14.035], [8.496, 1.375, 10.386], [0.269, 9.429, 5.508], [5.67, 9.144, 5.54], [7.064, 6.151, 12.109], [3.269, 7.514, 8.911], [2.613, 5.385, 7.348], [6.527, 4.327, 10.051], [7.86, 4.992, 7.909], [8.038, 2.604, 7.09], [5.008, 3.768, 10.108], [3.978, 0.631, 5.508], [2.709, 4.539, 5.964], [8.755, 5.872, 10.047], [2.691, 8.871, 9.704], [3.137, 3.019, 6.261], [5.168, 0.045, 7.805], [8.206, 8.943, 8.132], [1.395, 9.67, 9.098], [0.126, 0.5, 5.89], [1.202, 4.577, 5.371], [2.591, 0.856, 7.677], [2.328, 2.931, 12.1], [9.595, 8.329, 7.553], [6.825, 8.054, 5.814], [4.66, 3.782, 11.683], [2.78, 1.459, 6.176], [1.712, 0.392, 12.087], [8.992, 4.563, 5.57], [7.58, 5.143, 11.003], [10.44, 6.802, 5.579], [7.977, 9.961, 12.127], [10.389, 5.257, 6.052], [1.563, 9.321, 12.441], [3.793, 6.082, 8.188], [8.444, 8.801, 14.404], [9.604, 3.526, 9.476], [7.812, 10.433, 10.575], [3.939, 5.173, 5.076], [8.042, 10.459, 7.566], [7.034, 8.044, 7.443], [0.086, 0.824, 7.503], [4.993, 6.322, 7.145], [9.786, 8.22, 5.938], [7.77, 4.099, 6.559], [8.363, 9.148, 9.722], [9.235, 4.966, 8.778], [4.972, 0.563, 9.334], [6.305, 4.276, 5.901], [5.329, 0.082, 6.182], [9.181, 2.773, 10.85], [7.97, 1.132, 6.454], [10.423, 5.112, 7.687], [2.235, 8.443, 11.227], [1.856, 10.426, 20.113], [7.514, 2.037, 18.759], [5.707, 7.014, 23.893], [9.869, 6.981, 20.266], [5.071, 3.497, 20.158], [10.45, 9.047, 12.615], [4.473, 0.023, 20.284], [0.265, 8.42, 15.867], [8.47, 1.763, 22.131], [1.75, 8.76, 23.519], [4.336, 0.011, 22.42], [4.202, 2.499, 13.974], [9.583, 3.513, 22.42], [5.8, 5.375, 19.733], [5.748, 5.257, 21.937], [7.114, 9.376, 17.652], [8.316, 7.034, 16.676], [7.549, 4.856, 18.818], [8.149, 7.009, 23.945], [2.897, 0.01, 23.944], [3.221, 5.261, 22.132], [9.838, 3.482, 20.227], [0.456, 7.012, 23.891], [5.336, 9.929, 14.717], [5.707, 3.51, 23.895], [0.499, 8.759, 21.934], [2.898, 3.51, 23.947], [1.749, 5.26, 23.519], [8.148, 0.01, 23.943], [7.002, 8.759, 23.52], [3.268, 7.299, 16.304], [1.75, 1.758, 23.519], [1.888, 7.108, 19.971], [0.498, 5.261, 21.933], [9.82, 10.445, 20.285], [0.643, 8.716, 19.805], [4.566, 7.062, 20.262], [3.22, 1.762, 22.131], [8.472, 8.76, 22.13], [8.469, 5.262, 22.129], [8.67, 6.652, 18.645], [7.076, 10.421, 20.068], [1.918, 3.517, 20.158], [9.571, 8.701, 18.339], [8.148, 3.512, 23.947], [5.748, 1.752, 21.937], [3.31, 6.969, 18.375], [0.497, 1.752, 21.935], [5.837, 1.651, 19.814], [7.08, 7.174, 19.751], [7.0, 1.759, 23.521], [2.246, 8.834, 15.815], [5.486, 10.18, 16.705], [0.968, 5.212, 19.79], [0.901, 1.866, 19.893], [8.968, 3.439, 18.317], [4.335, 3.512, 22.423], [5.906, 8.782, 19.813], [2.898, 7.01, 23.945], [5.748, 8.758, 21.937], [6.594, 1.257, 16.036], [9.586, 0.011, 22.418], [7.0, 5.26, 23.521], [3.22, 8.76, 22.13], [0.457, 3.512, 23.889], [4.335, 7.012, 22.42], [5.708, 0.012, 23.893], [0.456, 0.011, 23.891], [1.945, 8.912, 18.097], [8.591, 0.192, 18.691], [4.866, 5.71, 18.072], [9.586, 7.011, 22.418], [9.011, 8.704, 16.248], [3.14, 0.015, 18.632], [2.308, 1.608, 18.323], [2.186, 5.372, 18.187], [10.066, 1.702, 18.362], [8.291, 1.607, 15.27], [2.298, 8.988, 13.834], [5.082, 0.552, 12.194], [8.85, 3.102, 16.197], [4.955, 6.006, 14.861], [3.328, 3.588, 16.887], [5.414, 8.19, 12.119], [3.264, 4.922, 13.714], [5.48, 1.117, 13.769], [4.903, 1.078, 18.109], [10.048, 5.197, 18.238], [8.648, 5.703, 13.937], [3.358, 10.341, 16.535], [8.969, 0.177, 16.546], [4.602, 8.876, 18.261]]}, "structure_after_r2SCAN": {"cell_angstrom": [10.5, 10.5, 29.0], "elements": "O O O O Si O O Si O O O Si O O Si O O Si O O O O O O O O O O Si O Si O Si O O Si O Si O O O O Si O Si O O Si O O Si Si Si O O Si O O O O O Si Si O Si Si O Si Si Si O O O O O O O O O O O Hf Hf O Hf Hf O O O O O O O O O O O O O Hf O Hf O Hf O O O Hf O O O O Hf O O O O O Hf O Hf O Hf Hf Hf Hf Hf Hf Hf Hf O O O Hf Hf O O Hf O O O Hf O Hf Nb Nb O O O Nb O O O Tl Tl Tl O Nb O O Tl O O O", "tags": "10111101010011110011001101001001100010001001010101010111000000010100100111211111222121211122212122222212121112221111221211211111212212222222111211111111111111111111", "positions_angstrom": [[1.346, 1.733, 9.861], [8.316, 8.392, 5.232], [4.781, 2.207, 9.471], [7.135, 1.783, 13.662], [1.322, 1.785, 11.503], [8.303, 3.798, 11.707], [6.318, 6.711, 5.053], [3.57, 3.529, 12.89], [1.421, 1.264, 5.307], [6.272, 0.085, 10.086], [6.534, 1.057, 5.732], [5.37, 5.598, 5.745], [3.785, 10.035, 9.856], [4.148, 4.935, 9.311], [9.052, 9.617, 13.198], [10.346, 2.324, 11.841], [9.181, 1.003, 5.373], [1.27, 0.757, 8.604], [9.417, 0.467, 14.021], [8.509, 1.32, 10.372], [0.269, 9.429, 5.508], [5.67, 9.144, 5.54], [7.05, 6.085, 12.124], [3.263, 7.512, 8.892], [2.613, 5.385, 7.348], [6.498, 4.312, 10.03], [7.86, 4.992, 7.909], [8.038, 2.604, 7.09], [4.981, 3.749, 10.09], [3.978, 0.631, 5.508], [2.709, 4.539, 5.964], [8.746, 5.844, 10.062], [2.667, 8.861, 9.679], [3.137, 3.019, 6.261], [5.168, 0.045, 7.805], [8.206, 8.943, 8.132], [1.375, 9.663, 9.072], [0.126, 0.5, 5.89], [1.202, 4.577, 5.371], [2.591, 0.856, 7.677], [2.305, 2.857, 12.129], [9.595, 8.329, 7.553], [6.825, 8.054, 5.814], [4.638, 3.703, 11.665], [2.78, 1.459, 6.176], [1.616, 0.322, 12.094], [8.992, 4.563, 5.57], [7.558, 5.104, 10.993], [10.44, 6.802, 5.579], [7.883, 9.897, 12.104], [10.389, 5.257, 6.052], [1.47, 9.238, 12.394], [3.793, 6.082, 8.188], [8.334, 8.62, 14.305], [9.592, 3.51, 9.466], [7.769, 10.406, 10.563], [3.939, 5.173, 5.076], [8.042, 10.459, 7.566], [7.034, 8.044, 7.443], [0.086, 0.824, 7.503], [4.993, 6.322, 7.145], [9.786, 8.22, 5.938], [7.77, 4.099, 6.559], [8.326, 9.123, 9.72], [9.235, 4.966, 8.778], [4.94, 0.561, 9.324], [6.305, 4.276, 5.901], [5.329, 0.082, 6.182], [9.163, 2.734, 10.826], [7.97, 1.132, 6.454], [10.423, 5.112, 7.687], [2.188, 8.402, 11.183], [1.683, 10.147, 20.046], [7.336, 1.786, 18.701], [5.527, 6.742, 23.806], [9.687, 6.712, 20.177], [4.896, 3.234, 20.065], [10.353, 8.942, 12.512], [4.287, -0.244, 20.199], [0.097, 8.16, 15.803], [8.29, 1.49, 22.044], [1.57, 8.487, 23.432], [4.156, -0.262, 22.333], [4.158, 2.395, 13.969], [9.404, 3.24, 22.333], [5.627, 5.112, 19.643], [5.568, 4.985, 21.85], [6.923, 9.123, 17.585], [8.124, 6.792, 16.588], [7.367, 4.601, 18.728], [7.969, 6.736, 23.858], [2.717, -0.262, 23.857], [3.041, 4.988, 22.044], [9.656, 3.216, 20.149], [0.276, 6.74, 23.804], [5.188, 9.727, 14.613], [5.527, 3.238, 23.808], [0.319, 8.486, 21.847], [2.718, 3.238, 23.86], [1.569, 4.988, 23.432], [7.968, -0.263, 23.856], [6.822, 8.487, 23.433], [3.099, 7.06, 16.226], [1.57, 1.486, 23.432], [1.713, 6.849, 19.885], [0.318, 4.988, 21.846], [9.646, 10.183, 20.201], [0.463, 8.451, 19.717], [4.388, 6.795, 20.173], [3.04, 1.489, 22.044], [8.292, 8.487, 22.043], [8.289, 4.989, 22.042], [8.488, 6.39, 18.552], [6.889, 10.157, 19.996], [1.728, 3.246, 20.065], [9.391, 8.444, 18.257], [7.968, 3.239, 23.86], [5.568, 1.48, 21.85], [3.131, 6.7, 18.293], [0.317, 1.479, 21.848], [5.655, 1.39, 19.726], [6.901, 6.912, 19.662], [6.82, 1.486, 23.434], [2.074, 8.589, 15.753], [5.317, 9.934, 16.612], [0.785, 4.948, 19.701], [0.721, 1.587, 19.806], [8.785, 3.183, 18.249], [4.155, 3.239, 22.336], [5.727, 8.516, 19.724], [2.718, 6.738, 23.858], [5.568, 8.486, 21.85], [6.445, 1.019, 15.968], [9.406, -0.261, 22.331], [6.82, 4.988, 23.434], [3.04, 8.488, 22.043], [0.277, 3.24, 23.802], [4.156, 6.74, 22.333], [5.528, -0.261, 23.806], [0.276, -0.262, 23.804], [1.756, 8.661, 18.015], [8.401, -0.066, 18.623], [4.697, 5.452, 17.981], [9.406, 6.739, 22.331], [8.841, 8.455, 16.166], [2.965, -0.256, 18.554], [2.128, 1.333, 18.241], [2.017, 5.102, 18.104], [9.88, 1.438, 18.283], [8.159, 1.39, 15.233], [2.159, 8.852, 13.793], [4.934, 0.461, 12.15], [8.688, 2.896, 16.149], [4.956, 5.879, 14.928], [3.235, 3.331, 16.85], [5.342, 8.041, 12.14], [3.305, 4.85, 13.705], [5.372, 0.956, 13.732], [4.734, 0.812, 18.028], [9.869, 4.938, 18.158], [8.684, 5.466, 13.912], [3.196, 10.086, 16.459], [8.782, -0.079, 16.484], [4.417, 8.614, 18.18]]}, "run_times": ["melt and quench of 2 cells with the learned potential PET-MAD, 64 runs (164 atoms): 2,164 to 11,485 s each on 4 vCPUs (AMD EPYC, Intel Xeon).", "r²SCAN relaxation, 126 runs (164 atoms): 118 to 1,470 s each on 16 vCPUs (AMD EPYC, Intel Xeon).", "HSE06 single point, 4 runs (164 atoms): 446 to 1,003 s each on 16 vCPUs (AMD EPYC, Intel Xeon)."]}